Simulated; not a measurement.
{"material": "amorphous SiO₂/largely crystalline HfO₂ with an oxide layer of W, at 3.6×10¹⁴ cations/cm²", "family": "thinner and thicker dipole layers between amorphous silica and largely crystalline hafnia", "design": {"dopant": "W", "codopant": null, "share": 50, "cations": 4}, "added_cations_1e14_per_cm2": {"W": 3.63}, "method": "Learned potentials made this structure. NEP89 quenched the two films, and PET-MAD relaxed them, and then, with every mass set to 25 u, melted the middle of the stack at 5000 K, held it at 3200 K for 4.5 ps, cooled it to 1400 K in 9 ps and then to 100 K, and relaxed it. r²SCAN at 500 eV (PAW, Γ point, dipole correction) then relaxed it for up to 12 steps, towards 0.12 eV/Å. Atoms tagged 0 stayed where the potentials put them, and those tagged 2 moved as one body. The undoped stacks' and crystalline oxides' values were calculated beforehand in the DFT code, with the same PAW files. A threshold shift is the vacuum step of a blank, which is the same stack with a layer of HfO₂, less this stack's. The blank's layer has as many cations as this one. What HSE06 adds to the blank is taken from a blank with eight. No cell was tested for whether bonds still join the silica to the hafnia.", "check_against_measurements": "At this dose the method failed its check. With La, Al and Y, mean shifts from the blank were 0.165 V off, where predicting no shift gives 0.166, though the three came out in the measured order. From the stack with no layer, which wasn't the check's zero, they were 0.05 V off. The measured values were interpolated or scaled from other doses, and the other elements and quantities are unchecked at this one. No measured shift was compared for W.", "limits": "There is no silicon channel, gate metal or fixed charge, and the layer was put at the interface by hand. The potentials have no explicit long-range electrostatics. PET-MAD's energies favour large dipoles more than r²SCAN's do, so it probably exaggerates differences between layers. The slab's free faces can set its gap. The melt's height is fixed by an assumed volume for each oxide, which the added thickness mostly repeats.", "note": "This is one small glass. Its step scatters from glass to glass by 0.6 to 1.2 V, depending on the layer, so only the mean of many is a prediction. A state's shares are as the DFT code divides it among the atoms, and another division would give other shares.", "zero_of_the_shifts": "The blank only adds HfO₂ to HfO₂, which should shift nothing, yet its vacuum step lies 0.21 ± 0.05 V from that of the stack with no layer, for an unknown cause. So the zero of these shifts is unsure by about that much, and those from the blank were mostly more negative than the measured ones. This layer's mean shift is negative from the blank and positive from the stack with no layer, so the calculation doesn't show which way it moves a threshold.", "threshold_shift_of_all_cells_V": {"mean": -0.189, "standard_error": 0.075, "cells": 126, "mean_from_the_stack_with_no_layer": 0.023}, "r2SCAN": {"vacuum_step_hafnia_less_silica_eV": -0.838, "slab_gap_eV": 3.483, "highest_filled_state_shares": {"O": 0.95, "Si": 0.0, "Hf": 0.05, "W": 0.0}, "lowest_empty_state_shares": {"O": 0.37, "Si": 0.0, "Hf": 0.05, "W": 0.58}, "threshold_shift_V": -0.082, "largest_force_left_eV_per_angstrom": 0.109, "dopants": {"W": {"effective_coordination_number": 4.08, "oxygen_bond_angstrom": 1.802, "share_of_its_oxygens_on_Si": 0.19, "share_of_its_oxygens_on_Hf": 0.56}}, "Si_O_Si_bridges": 43, "oxygens_on_one_Si": 10, "O_O_bonds": 0}, "structure_from_the_learned_potentials": {"cell_angstrom": [10.5, 10.5, 29.0], "elements": "O Si O Si O O O O O O Si O Si O O O O Si O Si O O O Si O O Si O O O O Si Si Si O O Si O Si O O O O O O O Si Si Si O Si O Si Si O Si O O O O Si O Si Si O O O O O O Si O O Hf O O Hf Hf Hf Hf O Hf O O Hf O Hf Hf Hf Hf O Hf O O O Hf O O Hf Hf O O O O O O O O O O O Hf Hf O O O O O Hf O Hf Hf O Hf Hf O O O Hf O O O O O O O Hf O O O O O O O O O O W O O W O O O W O O O O W", "tags": "0111001110100100101001000110011000001110001100011101000001111011111110112112122221121222211112211221122221221212112122212112111222211211111212111111111111111111", "positions_angstrom": [[3.092, 1.121, 7.726], [1.046, 9.316, 10.602], [5.258, 5.725, 10.047], [7.138, 8.092, 11.122], [2.183, 6.984, 5.934], [3.866, 6.94, 7.975], [1.752, 2.108, 9.834], [10.444, 8.294, 10.011], [2.656, 0.996, 12.164], [9.058, 6.115, 8.644], [3.264, 10.005, 12.303], [5.565, 9.463, 7.567], [1.804, 0.98, 8.691], [0.075, 5.867, 10.692], [3.583, 2.873, 5.912], [0.832, 9.074, 6.573], [9.406, 1.779, 10.246], [8.568, 6.41, 7.133], [1.869, 10.044, 9.44], [7.041, 9.083, 8.129], [3.903, 4.361, 8.209], [7.772, 9.11, 12.158], [1.005, 6.893, 8.246], [4.42, 4.039, 6.694], [9.868, 6.897, 6.244], [7.986, 6.706, 10.952], [6.24, 8.304, 19.091], [9.535, 0.22, 5.565], [8.294, 2.97, 8.194], [0.579, 2.433, 12.111], [5.704, 7.64, 11.712], [8.001, 0.454, 6.098], [0.483, 0.132, 6.3], [3.167, 1.306, 6.12], [6.786, 10.088, 5.36], [8.024, 4.979, 6.511], [2.654, 5.284, 11.77], [6.5, 5.16, 12.35], [7.964, 5.213, 11.662], [7.524, 7.674, 7.375], [7.779, 2.079, 5.919], [0.487, 0.898, 7.746], [7.025, 8.878, 9.709], [10.057, 1.427, 16.277], [7.997, 10.326, 7.627], [5.934, 3.531, 6.901], [3.774, 6.914, 6.331], [8.155, 2.638, 9.746], [2.055, 2.317, 11.425], [2.248, 8.895, 11.647], [7.532, 3.424, 6.843], [3.986, 5.862, 12.468], [3.947, 5.738, 9.082], [5.308, 9.598, 5.97], [4.627, 8.132, 5.619], [0.841, 7.464, 6.722], [4.285, 0.281, 5.553], [6.906, 1.585, 9.909], [6.034, 2.072, 12.568], [0.085, 10.327, 11.48], [9.948, 1.381, 11.703], [4.343, 5.45, 5.866], [10.364, 6.768, 9.393], [5.344, 6.067, 11.659], [8.028, 3.98, 10.624], [1.446, 5.758, 12.741], [2.749, 3.689, 11.815], [2.725, 5.78, 10.192], [8.952, 1.006, 12.868], [1.712, 0.873, 5.488], [10.454, 6.195, 12.307], [4.734, 10.138, 11.603], [3.682, 3.06, 21.634], [9.37, 9.512, 13.187], [2.53, 3.216, 17.932], [8.883, 8.306, 23.588], [1.463, 8.285, 18.258], [10.18, 3.055, 23.216], [2.268, 8.308, 22.115], [4.932, 3.056, 23.218], [6.403, 10.056, 21.826], [6.543, 1.232, 18.48], [3.127, 9.513, 17.849], [8.932, 6.555, 21.63], [9.43, 10.188, 19.483], [8.882, 1.308, 23.588], [10.179, 6.555, 23.216], [10.181, 10.055, 23.217], [7.516, 1.306, 22.112], [1.326, 4.896, 18.427], [2.769, 6.469, 18.054], [3.872, 3.004, 19.414], [2.167, 0.882, 16.181], [8.932, 10.054, 21.631], [3.634, 8.308, 23.592], [6.772, 5.031, 18.131], [0.493, 10.117, 18.092], [3.633, 4.812, 23.592], [2.267, 4.809, 22.116], [4.02, 6.477, 19.557], [5.877, 9.751, 18.459], [0.824, 4.806, 23.638], [3.633, 1.309, 23.591], [8.883, 4.807, 23.589], [1.154, 6.558, 21.827], [8.227, 6.256, 17.844], [8.933, 3.056, 21.63], [6.076, 8.305, 23.636], [1.609, 8.412, 16.055], [6.405, 3.055, 21.827], [8.336, 0.159, 17.753], [4.931, 10.055, 23.217], [1.159, 1.599, 17.98], [7.708, 8.304, 19.802], [6.075, 1.305, 23.639], [8.519, 9.892, 15.004], [1.154, 3.056, 21.829], [1.154, 10.058, 21.828], [7.518, 4.806, 22.113], [2.522, 8.308, 20.015], [2.266, 1.307, 22.117], [9.292, 6.579, 19.458], [2.607, 4.774, 20.023], [7.516, 8.306, 22.113], [3.918, 10.023, 19.526], [5.068, 4.705, 19.339], [5.032, 1.323, 19.794], [3.682, 10.057, 21.633], [4.93, 6.555, 23.216], [6.403, 6.555, 21.826], [3.683, 6.559, 21.632], [7.799, 4.84, 19.981], [10.378, 4.868, 19.879], [0.825, 8.306, 23.64], [6.45, 0.938, 16.418], [2.518, 1.254, 19.706], [9.162, 3.18, 19.506], [7.858, 1.255, 20.026], [10.348, 1.481, 19.634], [0.825, 1.305, 23.64], [0.292, 6.575, 17.988], [6.075, 4.805, 23.638], [5.024, 8.276, 20.181], [7.71, 2.408, 15.109], [3.389, 9.666, 13.918], [5.115, 2.596, 17.608], [9.202, 5.217, 12.716], [2.062, 9.893, 15.226], [10.292, 8.359, 19.69], [6.232, 4.575, 16.191], [5.548, 1.296, 11.141], [0.687, 10.142, 14.183], [7.665, 3.04, 18.08], [4.314, 2.25, 10.448], [5.933, 2.812, 15.884], [10.168, 7.693, 12.82], [0.039, 3.335, 17.929], [5.771, 6.946, 18.315], [4.676, 2.69, 14.76], [8.418, 0.888, 15.975]]}, "structure_after_r2SCAN": {"cell_angstrom": [10.5, 10.5, 29.0], "elements": "O Si O Si O O O O O O Si O Si O O O O Si O Si O O O Si O O Si O O O O Si Si Si O O Si O Si O O O O O O O Si Si Si O Si O Si Si O Si O O O O Si O Si Si O O O O O O Si O O Hf O O Hf Hf Hf Hf O Hf O O Hf O Hf Hf Hf Hf O Hf O O O Hf O O Hf Hf O O O O O O O O O O O Hf Hf O O O O O Hf O Hf Hf O Hf Hf O O O Hf O O O O O O O Hf O O O O O O O O O O W O O W O O O W O O O O W", "tags": "0111001110100100101001000110011000001110001100011101000001111011111110112112122221121222211112211221122221221212112122212112111222211211111212111111111111111111", "positions_angstrom": [[3.092, 1.121, 7.726], [1.065, 9.314, 10.612], [5.26, 5.714, 10.041], [7.126, 8.088, 11.118], [2.183, 6.984, 5.934], [3.866, 6.94, 7.975], [1.731, 2.09, 9.851], [10.457, 8.295, 10.016], [2.666, 0.972, 12.183], [9.058, 6.115, 8.644], [3.276, 9.984, 12.354], [5.565, 9.463, 7.567], [1.804, 0.98, 8.691], [0.078, 5.858, 10.679], [3.583, 2.873, 5.912], [0.832, 9.074, 6.573], [9.44, 1.81, 10.27], [8.568, 6.41, 7.133], [1.874, 10.04, 9.434], [7.041, 9.083, 8.129], [3.903, 4.361, 8.209], [7.758, 9.107, 12.154], [1.005, 6.893, 8.246], [4.42, 4.039, 6.694], [9.868, 6.897, 6.244], [7.987, 6.711, 10.942], [6.154, 7.961, 19.302], [9.535, 0.22, 5.565], [8.294, 2.97, 8.194], [0.59, 2.407, 12.156], [5.69, 7.629, 11.696], [8.001, 0.454, 6.098], [0.483, 0.132, 6.3], [3.167, 1.306, 6.12], [6.786, 10.088, 5.36], [8.024, 4.979, 6.511], [2.663, 5.247, 11.76], [6.508, 5.169, 12.347], [7.965, 5.218, 11.653], [7.524, 7.674, 7.375], [7.779, 2.079, 5.919], [0.487, 0.898, 7.746], [7.013, 8.881, 9.706], [10.013, 1.079, 16.484], [7.997, 10.326, 7.627], [5.934, 3.531, 6.901], [3.774, 6.914, 6.331], [8.171, 2.635, 9.755], [2.05, 2.287, 11.444], [2.273, 8.889, 11.645], [7.532, 3.424, 6.843], [3.988, 5.831, 12.463], [3.947, 5.738, 9.082], [5.308, 9.598, 5.97], [4.627, 8.132, 5.619], [0.841, 7.464, 6.722], [4.285, 0.281, 5.553], [6.951, 1.56, 9.966], [5.899, 2.207, 12.527], [0.103, 10.319, 11.495], [9.955, 1.364, 11.726], [4.343, 5.45, 5.866], [10.364, 6.772, 9.393], [5.344, 6.054, 11.656], [8.019, 3.991, 10.606], [1.445, 5.703, 12.723], [2.791, 3.649, 11.784], [2.727, 5.765, 10.188], [8.947, 0.965, 12.877], [1.712, 0.873, 5.488], [10.461, 6.178, 12.297], [4.762, 10.13, 11.691], [3.599, 2.717, 21.841], [9.345, 9.481, 13.208], [2.457, 2.878, 18.15], [8.799, 7.964, 23.795], [1.4, 7.967, 18.435], [10.096, 2.712, 23.423], [2.185, 7.965, 22.322], [4.848, 2.713, 23.425], [6.32, 9.713, 22.033], [6.466, 0.888, 18.682], [3.052, 9.194, 18.099], [8.848, 6.212, 21.837], [9.359, 9.851, 19.686], [8.799, 0.966, 23.795], [10.096, 6.212, 23.423], [10.097, 9.712, 23.424], [7.433, 0.963, 22.32], [1.24, 4.565, 18.62], [2.694, 6.14, 18.237], [3.796, 2.677, 19.628], [2.139, 0.591, 16.37], [8.848, 9.712, 21.838], [3.55, 7.966, 23.798], [6.683, 4.692, 18.353], [0.417, 9.788, 18.294], [3.55, 4.469, 23.799], [2.184, 4.466, 22.324], [3.921, 6.153, 19.76], [5.8, 9.411, 18.675], [0.74, 4.463, 23.845], [3.55, 0.966, 23.798], [8.799, 4.464, 23.796], [1.071, 6.215, 22.034], [8.132, 5.916, 18.061], [8.85, 2.713, 21.837], [5.993, 7.962, 23.843], [1.592, 8.244, 16.143], [6.321, 2.712, 22.034], [8.268, -0.2, 17.93], [4.847, 9.712, 23.424], [1.095, 1.261, 18.207], [7.622, 7.958, 20.009], [5.992, 0.962, 23.846], [8.476, 9.691, 15.046], [1.07, 2.713, 22.036], [1.071, 9.715, 22.035], [7.434, 4.463, 22.32], [2.434, 7.944, 20.21], [2.183, 0.964, 22.324], [9.218, 6.25, 19.658], [2.52, 4.455, 20.22], [7.433, 7.963, 22.32], [3.856, 9.696, 19.756], [4.981, 4.372, 19.549], [4.964, 1.001, 20.0], [3.599, 9.714, 21.84], [4.847, 6.212, 23.423], [6.32, 6.212, 22.033], [3.599, 6.216, 21.839], [7.719, 4.489, 20.181], [10.299, 4.536, 20.072], [0.741, 7.963, 23.847], [6.392, 0.608, 16.612], [2.442, 0.922, 19.926], [9.088, 2.837, 19.709], [7.784, 0.906, 20.219], [10.275, 1.14, 19.845], [0.741, 0.962, 23.847], [0.213, 6.252, 18.178], [5.992, 4.462, 23.845], [4.952, 7.935, 20.406], [7.673, 2.103, 15.335], [3.354, 9.602, 13.958], [5.046, 2.268, 17.809], [9.203, 5.208, 12.701], [2.014, 9.712, 15.285], [10.222, 8.027, 19.887], [6.157, 4.249, 16.392], [5.542, 1.287, 11.148], [0.625, 10.043, 14.274], [7.594, 2.69, 18.274], [4.301, 2.125, 10.328], [5.885, 2.486, 16.095], [10.179, 7.681, 12.796], [-0.04, 2.986, 18.145], [5.68, 6.606, 18.531], [4.654, 2.332, 14.945], [8.368, 0.574, 16.177]]}, "run_times": ["melt and quench of 2 cells with the learned potential PET-MAD, 64 runs (160 atoms): 2,167 to 4,503 s each on 4 vCPUs (AMD EPYC, Intel Xeon).", "r²SCAN relaxation, 128 runs (160 atoms): 120 to 863 s each on 16 vCPUs (AMD EPYC, Intel Xeon).", "HSE06 single point, 4 runs (160 atoms): 440 to 1,287 s each on 16 vCPUs (AMD EPYC, Intel Xeon)."]}